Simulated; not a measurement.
{"formula": "KTl2PaBr8", "space_group": "P2/m", "property": "refractive index and optical absorption", "method": {"name": "r²SCAN+rVV10 by independent particles, moved to HSE06's gap, without excitons, local fields, phonons or spin–orbit coupling", "program": "dft", "known_error": "In our tests on 54 crystals with direct gaps over 1.2 eV, it missed the refractive index measured below the gap by 3% on average, while Abbe numbers were about a quarter too high, and absorption near the edge was often only half the measured."}, "notes": ["If p, d or f levels of Tl and Pa form a band edge, spin–orbit coupling mixes them, which can brighten a weak or forbidden transition, though not one that parity forbids, and can shrink the spread between polarisations. r²SCAN+rVV10 misplaces the f levels of Pa, so the transitions from or to them are unreliable.", "The onsets share the error of HSE06's gap. In our three tests on gaps that end in an empty f level, HSE06 without spin–orbit coupling lay 0 to 1.1 eV above the measured optical gap.", "In our tests on five halides of Tl or Pb, HSE06's gap with the coupling was 0.4 to 1.0 eV narrower than the measured one.", "Coordinates of k are in the reciprocal axes of the conventional cell.", "The remaining notes are on the crystal's structure and ground state.", "Few compounds of Pa have been made, so a missing competing phase is likelier than usual.", "Where empty 5f levels set the gap, that in r²SCAN+rVV10 can be far narrower than a hybrid functional's, and we haven't tested it against measurement.", "With spin–orbit coupling a gap in r²SCAN+rVV10 is usually too narrow, so it needn't be nearer the real one than the gap without."], "caution": "Some of these results are doubtful; see the notes after them.", "structure": {"cell": {"a": 6.478, "b": 9.254, "c": 7.959, "beta": 87.93}, "sites": [["K", "1a", 0, 0, 0], ["Tl", "2l", 0.5, 0.2384, 0.5], ["Pa", "1b", 0, 0.5, 0], ["Br", "2m", 0.2917, 0, 0.3107], ["Br", "2n", 0.1942, 0.5, 0.2941], ["Br", "4o", 0.2601, 0.2917, 0.8778]], "relaxed_in": "r²SCAN+rVV10", "starting_structure": "a calculated one from the Alexandria database"}, "values": {"refractive_index_at_long_wavelengths": 1.91, "electronic_permittivity": 3.66, "refractive_index_at_589_nm": 2.05, "refractive_index_at_589_nm_by_polarisation": {"at 25° from a": 1.99, "along b": 2.04, "at 23° from c": 2.11}, "birefringence_at_long_wavelengths": 0.09, "birefringence_at_589_nm": 0.123, "abbe_number": null, "onset_of_direct_absorption_at_1_per_μm_eV": 2.35, "onset_above_band_gap_eV": 0.28, "onset_of_direct_absorption_at_10_per_μm_eV": 2.89, "direct_absorption_at_589_nm_per_μm": 0.02, "efficiency_of_an_ideal_solar_cell_0.5_μm_thick_by_direct_absorption_percent": 13.0}, "ground_state": {"method": "r²SCAN+rVV10", "program": "dft", "energy_above_hull_meV_per_atom": 63, "magnetic_order": "none"}, "notes_on_the_results": {"notes": ["Every transition is moved up by 1.00 eV, which makes the least direct gap 2.08 eV, as in HSE06. That is also its band gap.", "The transition across r²SCAN+rVV10's least direct gap, at the zone-boundary point k = (0.5, 0, 0), is forbidden or nearly so: its Kane energy 2|p|²/m is under 0.01 eV. No transition at that point up to 3.0 eV higher has a mean Kane energy of 1 eV.", "Some polarisation reaches 1 per μm at 2.33 eV, and at 2.43 eV all of them do, a spread of 0.09 eV. The first polarisation lies nearly perpendicular to the bc plane and the last along b, 90° apart.", "Up to 9 eV, the mean ε₂, smoothed by 0.1 eV, has 5 peaks, of which the lowest in energy and the most prominent are 0.70 at 2.5 eV, 1.1 at 2.9 eV, 1.7 at 4.1 eV and 6.0 at 6.5 eV.", "Light of 589 nm lies above the direct gap, so the index there is the real part of a complex one, which we haven't tested and which can change fast with the wavelength. The mean index rises by 0.0309 from 656 to 486 nm, for an Abbe number of 33.9, which doesn't count, since the crystal absorbs at or near those wavelengths.", "Sunlight (AM1.5G) offers 12.9 mA/cm² above the band gap of 2.08 eV, of which a film 500 nm thick on a mirror, with no reflection at its front, absorbs 8.0. With only the radiative loss of a perfect absorber with that gap, a film's efficiency would be 13.0%.", "Spin–orbit coupling, which is left out, narrows the least direct gap by 0.16 eV, and may move the onsets by as much. The absorption at 589 nm could then be much stronger.", "The remaining notes are on the crystal's structure and ground state.", "Started from a learned potential's guess instead, DFT relaxes the crystal into another form, with space group P2/m and 37.90 Å³ per atom, which is 11 meV per atom lower, and which the energy above the hull doesn't count."]}, "run_times": {"this_property": ["HSE06 single point with band energies (12 atoms, 45 k-points, bands at 8 k-points): 3.3 min on 32 vCPUs (Intel Xeon).", "r²SCAN+rVV10 single point with independent-particle optics (12 atoms, 45 k-points, 144 bands, k·p interpolation between the k-points): 1.7 min on 4 vCPUs (Intel Xeon).", "r²SCAN+rVV10 single point with independent-particle optics (12 atoms, 45 k-points, 1 k-point for the optics, 34 empty bands): 55 s on 4 vCPUs (Intel Xeon).", "Together these used 2.0 vCPU-hours."]}}